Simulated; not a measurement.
{"formula": "Er3AmS6", "space_group": "P2_1/m", "property": "magnetic ground state among collinear orders", "method": {"name": "r²SCAN", "program": "our DFT code", "known_error": "On compounds of Ce, Yb and the actinides in our tests, it told rightly whether a magnet has a net moment or is an antiferromagnet in 29 of 41, and gave moments to 30 of 43 that have no magnetic order."}, "notes": ["The moments are spins alone, and a site's is that within a sphere whose radius is about 0.4 of its atom's shortest bond.", "A label such as S3 counts that element's sites, in the structure's order.", "Nearly all the compounds of Am from which the hull is built are copies of like elements' compounds, so a missing competing phase is likelier than usual.", "Er is calculated as trivalent, with its 4f electrons held in the core, so their moment and levels are left out. Its PAW file is pslibrary's, regenerated with an added f projector that was set by agreement with VASP.", "A partly filled 5f shell has several states in r²SCAN, and a calculation can end in one that is up to 0.1 eV per atom above the lowest, with another gap and another ranking of the magnetic orders. In our tests against measurement, r²SCAN bound trivalent americium too weakly, by about 0.8 eV for each Am atom, and tetravalent by 0.4. So it can make americium divalent where it really isn't.", "The moments on americium are the spins alone, without the orbital moment. In trivalent americium, the usual kind, the orbital moment cancels the spin, so americium may really have no moment.", "r²SCAN puts the filled 5f levels of americium too high and the empty ones too low, so the real gap may be much wider than r²SCAN's."], "caution": "Some of these results are doubtful; see the notes after them.", "structure": {"cell": {"a": 11.005, "b": 3.94, "c": 11.179, "beta": 108.77}, "sites": [["Er", "2e", 0.0613, 0.25, 0.1664], ["Er", "2e", 0.3404, 0.25, 0.9157], ["Er", "2e", 0.8215, 0.25, 0.4968], ["Am", "2e", 0.451, 0.25, 0.3116], ["S", "2e", 0.0224, 0.25, 0.3877], ["S", "2e", 0.1041, 0.25, 0.9388], ["S", "2e", 0.3803, 0.25, 0.5391], ["S", "2e", 0.5815, 0.25, 0.9045], ["S", "2e", 0.6968, 0.25, 0.2487], ["S", "2e", 0.7627, 0.25, 0.7259]], "relaxed_in": "r²SCAN", "starting_structure": "a guess, made by putting other elements into another crystal's structure, with its cell estimated from like compounds, by learned potentials and a fit to DFT's volumes"}, "values": {"magnetic_order_without_4f_moments": "ferromagnetic", "kind_of_order_is_decided_in_this_method": false, "net_moment_without_4f_moments_μB_per_formula_unit": 6.0, "magnetisation_without_4f_moments_T": 0.3, "site_moments_without_4f_moments_μB": {"Am": 5.93, "S3": -0.13, "S4": -0.03, "S5": -0.03, "S6": -0.06}, "list_of_orders": [{"order": "parallel spins", "energy_meV_per_magnetic_atom": 0}, {"order": "spins opposed in none of the Am–Am pairs at 3.94 Å, none at 4.46 Å, none at 7.64 Å and all at 10.32 Å", "energy_meV_per_magnetic_atom": 0.4}, {"order": "spins opposed in none of the Am–Am pairs at 3.94 Å, none at 4.46 Å, all at 7.64 Å and all at 10.32 Å", "energy_meV_per_magnetic_atom": 1.6}, {"order": "spins opposed in none of the Am–Am pairs at 3.94 Å, none at 4.46 Å, all at 7.64 Å and none at 10.32 Å", "energy_meV_per_magnetic_atom": 1.8}, {"order": "spins opposed in all of the Am–Am pairs at 3.94 Å, half at 4.46 Å, half at 7.64 Å and half at 10.32 Å", "energy_meV_per_magnetic_atom": 40}]}, "ground_state": {"method": "r²SCAN", "program": "our DFT code", "energy_above_hull_meV_per_atom": 10}, "notes_on_the_results": {"notes": ["By their coarse meshes of k-points, the list's energies can be several meV off.", "The magnetic order is undecided, since the lowest states are too close to rank with confidence. One of them has opposed spins and no net moment, and the values are for another.", "This is the lowest state found from ten collinear starts. The list's distances and energies, per Am, are from rougher runs with fewer k-points, on the structure relaxed from parallel spins. With the full k-points, and relaxed only where that promised a gain, the best other state lies 0.4 meV per Am higher. The list leaves out further states, from +34 up.", "Its bands and formation energy have no values with spin–orbit coupling, since VASP, which has to add it for this crystal, doesn't find our DFT code's gap, or its lack of one."]}}